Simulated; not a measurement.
{"film": "amorphous In–Zn oxide (In:Zn = 5:1)", "defect": "one H in an oxygen vacancy", "series": "Single H atoms in oxygen vacancies in amorphous In–Zn oxide (In:Zn = 5:1), from site to site", "method": "Plane-wave PAW DFT in our DFT code, at the one k-point (¼, ¼, ¼) and at the film's own fixed lattice. r²SCAN found the structures, with the middle of a smooth cutoff at 330 eV in the searches and then at 540 eV. HSE06, DD-PBE0 and HISS are single points at those structures, at 510 eV. DD-PBE0 has 1/ε∞ = 0.244 of exact exchange, by the film's calculated ε∞, and HISS is a double range-separated hybrid. An even number of electrons was relaxed without spin, and then tested for a lower magnetic state in r²SCAN, but in the hybrids only at saddles with a narrow gap. \"HSE06, relaxed\" is no single point, but has each structure converged again in HSE06. At each charge DFT relaxed starting structures about the site, and for a full shell that stayed there a learned potential proposed more. The lowest form at the site was taken, which needn't be the lowest in the cell. Where hops were searched, it then settled, step by step, into any lower minimum that it reaches with its electrons kept, either over less than 0.2 eV or, if that minimum is no hop away, by a way no higher than its lowest hop. Values are for the settled form unless they say otherwise. Only forms with the H on metal were searched, and a hydroxyl beside trapped electrons may lie lower. Further electrons count as the defect's if a metal within 4.2 Å of the H has a good share of them, so their trap may be a new bond beside it. Some starts at −1 moved metals or an O by 1 to 3 Å to make room for one, and how fast such a form arises is unknown. The learned potential followed up only the first round of those starts, and only where that gave a new or lower form. A formation energy has the Fermi level at the conduction edge, counts O from ½O₂ and H from ½H₂ at rest, and has Kumagai and Oba's correction for a charge's images. A level (q/q′) is the Fermi level at which those charges tie. Levels are counted from the same method's conduction edge in the perfect cell, with its atoms at rest, so a negative one is in the gap and a positive one in the band. That edge is at Γ, from a 2×2×2 mesh. Electrons that spread over more than a quarter of the atoms are the band's, and give no value. Atoms' shares and charges, lengths and harmonic wavenumbers are r²SCAN's. A free energy adds the ideal gas and three modes for each atom that comes or goes, and no other change in the film's vibrations or edges. To see whether the glass itself had relaxed, each full shell's form was undone, with any missing O put back in the best of up to 25 holes. A form one hop away wasn't, and may include such a gain. It's the end of one of the lowest few hops, and others may end lower. In, Ga and Zn count as bonded to O within 2.65, 2.35 and 2.5 Å, and to H within 2.45, 2.2 and 2.25. A bond to O is broken or made if it passes that by 0.15 Å on both sides. Coordinates are in Å from the O, the vacant site, the H or the middle of two H.", "film's_making": "The film is modelled by 7 cubic, periodic and stoichiometric cells of 174 atoms, with no surface and no hydrogen of their own. A learned potential cooled each from a melt, at 30 K/ps from 1,900 to 700 K, at no pressure. Most compositions were cooled more slowly, but those like this one then tend to crystallise. 1 more of this film's cells was dropped for beginning to crystallise. r²SCAN relaxed the cells to zero pressure, though a cube keeps a shear stress of about 1 GPa, and aged them: it put a vacancy (neutral, and +2) or a proton at each O, or a hydride beside each metal atom, relaxed, undid that and relaxed again, and kept any form that was over 0.04 eV lower with no O–O or metal–metal bond. A wider search can still find lower ones. A sputtered or ALD film isn't made so, and its structure may differ.", "known_errors": "At 34 sites r²SCAN's search was repeated with twice the effort and another seed. Of their 60 forms, 49 kept their energy within 0.05 eV. Seven came out lower, by up to 0.4 eV (about 30% of r²SCAN's gap), and four higher, by up to 0.75. Forms in five compositions were relaxed again in cells eight times as large, in r²SCAN at the lower cutoff and with no new search. Some bare vacancies then gave their electrons to the band, and fell by 0.4 to 1.5 eV (30% of r²SCAN's gap or more), so the small cell can hold forms that a film wouldn't. They were all three neutral ones whose filled level lay within 0.3 eV of the conduction edge, three of 13 from there to 0.7, and seven of nine at +1 within 0.6, but none of 13 deeper forms. With electrons kept at the defect, 39 levels moved by 0.05 eV (root mean square; 4% of that gap), and 81 formation energies by 0.06, but 20 others, in which more than five atoms move over 0.5 Å, by 0.18 (15%). At the same structures, 16 r²SCAN levels differed in VASP by 0.04 eV, and 40 formation energies by 0.07 (root mean squares; 3 and 5% of the gap). From each method's conduction edge, 29 levels lay on average 0.57 eV higher in r²SCAN than in the RPA with G₀W₀'s edge, and 0.40 higher in HSE06 (19 and 14% of G₀W₀'s gap). DD-PBE0's and HISS's differed from the RPA's by 2 and 5% of it (root mean squares), though their gaps are 17% wider. Those tests were made before starts that rearrange the film were added at −1. With about twice the starts, that form's energy then stayed within 0.05 eV at 11 of 16 sites, fell at two, by up to 0.7 eV (about half of r²SCAN's gap), and rose at three, by up to 0.5. In cells eight times as large, 20 forms with two electrons trapped beside one H were relaxed again too. Five of the nine whose filled level lay over r²SCAN's conduction edge or within 0.3 eV of it gave them to the band, but none of 11 deeper ones. With their electrons kept, their levels moved by 0.05 eV (root mean square; 3% of r²SCAN's gap). ", "lab_check": "We found no measured thermodynamic level or formation energy of this defect in an amorphous film, so those and their trends with composition are unchecked. In crystalline ZnO, r²SCAN makes H on an O site a shallow donor, as is observed. Five of hydrogen's harmonic wavenumbers in crystalline ZnO and In₂O₃ were 5.3% from measured ones in r²SCAN (root mean square, with the stretches' anharmonicity taken out), which just misses our bar of 5%. This defect's two were 8% low and 5% high. HSE06's gap of amorphous InGaZnO₄ is 21% under measured ones, and DD-PBE0's and HISS's are 8 to 9% over.", "cell": {"atoms": "In60 Zn12 O102", "side_Å": 13.24, "film's_density_g/cm³": 6.63}, "site": "cell 6, site 158 (InZn2), an O that was chosen at random, apart from its cell's others", "that_O_in_the_perfect_film": {"its_metals_(and_how_many_O_each_has)": "Zn at 1.87 Å (4 O), Zn at 1.91 Å (4 O), In at 2.03 Å (6 O)", "Bader_charge_e": -1.27, "electron's_potential_energy_over_the_mean_at_O_eV": 0.28, "atoms_within_3.5_Å_xyz": "O 0.00 0.00 0.00; Zn -1.59 0.00 -0.98; Zn 0.84 -1.62 0.56; In -0.25 1.30 1.54; O 1.22 1.82 -1.92; O 1.79 -2.01 -1.17; O -0.63 -2.73 1.07; In 2.09 -0.24 -2.14; O 0.06 3.06 0.40; O -0.61 -0.49 3.02; O -2.12 1.76 -1.51; O 1.93 1.67 1.85; O -2.03 -1.57 -1.96; O 3.23 0.59 -0.47; O 2.55 -1.63 1.54; O -2.43 1.79 1.72"}, "cell's_gap_eV": {"r²SCAN": 1.03, "HSE06": 2.03, "DD-PBE0": 2.66, "HISS": 2.93, "HSE06, relaxed": 2.12}, "calculated_static_permittivity_in_the_correction": 15.4, "charges": [{"charge": "+1", "starting_structures": "26", "hydrogen_is": "H on metal", "hydrogen": [{"nearest_O_Å": 2.875, "its_metals": "Zn at 1.77 Å (3 O), Zn at 1.95 Å (3 O), In at 1.97 Å (5 O)", "Bader_charge_e": -0.47}], "from_the_chosen_site_Å": 0.15, "film's_change": {"furthest_move": "O by 1.17 Å", "move_over_0.5_Å": "4 O and 1 Zn", "bonds_broken": "4 In–O and 1 Zn–O", "bonds_made": "2 In–O and 1 Zn–O"}, "atoms_within_3.5_Å_xyz": "H 0.00 0.00 0.00; Zn 0.83 -1.51 0.45; Zn -0.75 0.27 -1.78; In -0.12 1.46 1.33; O -0.62 -2.60 1.06; O 1.76 -1.96 -1.25; O 0.40 2.90 -0.14; O 0.79 1.13 -2.60; O -0.37 0.05 2.93; O -1.74 -1.37 -2.02; O -2.05 1.71 -1.68; O 2.04 1.72 1.73; O 2.54 -1.55 1.40; O -2.25 1.89 1.60; In 2.33 -0.37 -2.40; O 3.23 0.67 -0.67", "H's_wavenumbers_cm⁻¹": [1236, 994, 623], "formation_energy_eV": {"r²SCAN": 2.05, "HSE06": 2.02, "DD-PBE0": 2.3, "HISS": 2.6, "HSE06, relaxed": 2.06}, "of_which_the_images'_correction_in_r²SCAN_eV": 0.07, "a_lower_form_one_hop_away": {"hop": "from H on metal to a hydroxyl", "barrier_in_r²SCAN_eV": 1.39, "formation_energy_eV": {"r²SCAN": 2.02, "HSE06": 1.95, "DD-PBE0": 2.22, "HISS": 2.67, "HSE06, relaxed": 1.97}}, "to_add_for_a_free_energy_eV": {"for its O, against 0.2 bar of O₂": {"100 °C": -0.4}, "for its H, against 0.05 bar of H₂": {"100 °C": 0.29}, "note": "Those two gases can't be in equilibrium together. In H₂, water sets a far lower potential for O, which wasn't calculated."}}, {"charge": "0", "starting_structures": "2, of which 2 gave electrons to the conduction band", "no_form": "r²SCAN found none here, and the hybrids weren't tried."}, {"charge": "−1", "starting_structures": "57, of which 54 gave electrons to the conduction band and 2 trapped their charge elsewhere in the film", "hydrogen_is": "H on metal", "hydrogen": [{"nearest_O_Å": 2.355, "its_metals": "Zn at 1.64 Å (2 O), In at 1.91 Å (6 O)", "Bader_charge_e": -0.44}], "trapped_electrons": {"of_the_highest_filled_level": "In with 5 O has 14% (and gains 0.63 e), Zn with 2 O has 11% (and gains 0.39 e), Zn with 3 O has 10% (and gains 0.31 e)", "closest_of_those_metals": "Zn–Zn at 2.73 Å, against 3.30 in the perfect film"}, "from_the_chosen_site_Å": 2.29, "film's_change": {"furthest_move": "Zn by 0.65 Å", "move_over_0.5_Å": "1 Zn", "bonds_broken": "1 Zn–O"}, "atoms_within_3.5_Å_xyz": "H 0.00 0.00 0.00; Zn -1.16 0.00 1.16; In 1.88 -0.27 0.15; O 0.64 -1.48 -1.71; O 1.10 2.05 0.56; O -1.62 0.32 -2.08; O -2.16 -1.53 0.41; In 0.38 0.50 -2.63; O 1.49 -2.01 1.19; O -2.22 1.60 0.81; O 2.36 0.74 -1.68; In -1.30 -2.30 -1.41; Zn 0.47 -1.38 2.85; In -0.69 3.30 0.76", "H's_wavenumbers_cm⁻¹": [1635, 937, 722], "trapped_electrons'_Kohn–Sham_level_eV": {"r²SCAN": -0.2, "HSE06": -0.8, "DD-PBE0": -1.42, "HISS": -1.36, "HSE06, relaxed": -0.86}, "formation_energy_eV": {"r²SCAN": 4.87, "HSE06": 4.54, "DD-PBE0": 4.25, "HISS": 4.53, "HSE06, relaxed": 4.49}, "of_which_the_images'_correction_in_r²SCAN_eV": 0.09, "to_add_for_a_free_energy_eV": {"for its O, against 0.2 bar of O₂": {"100 °C": -0.4}, "for its H, against 0.05 bar of H₂": {"100 °C": 0.32}, "note": "Those two gases can't be in equilibrium together. In H₂, water sets a far lower potential for O, which wasn't calculated."}}], "level_(+1/−1)_from_the_conduction_edge_eV": {"r²SCAN": 1.41, "HSE06": 1.26, "DD-PBE0": 0.97, "HISS": 0.96, "HSE06, relaxed": 1.21}, "that_level_with_the_lower_forms_one_hop_away_eV": {"r²SCAN": 1.43, "HSE06": 1.3, "DD-PBE0": 1.01, "HISS": 0.93, "HSE06, relaxed": 1.26}, "stable_charge_at_the_conduction_edge,_before_any_hop": {"r²SCAN": "+1", "HSE06": "+1", "DD-PBE0": "+1", "HISS": "+1", "HSE06, relaxed": "+1"}, "those_methods_agree_on_it": true, "formation_energy_of_this_site's_vacancy_with_no_H,_before_any_settling_elsewhere,_by_charge_eV": {"+2": {"r²SCAN": 2.32, "HSE06": 2.41, "DD-PBE0": 2.98, "HISS": 3.47, "HSE06, relaxed": 2.49}, "0": {"r²SCAN": 2.97, "HSE06": 2.8, "DD-PBE0": 2.8, "HISS": 3.24, "HSE06, relaxed": 2.8}}, "energy_of_filling_it_from_H₂,_for_each_H,_with_electrons_at_the_conduction_edge_eV": {"from charge 0 to +1": {"r²SCAN": -0.93, "HSE06": -0.78, "DD-PBE0": -0.49, "HISS": -0.63, "HSE06, relaxed": -0.74}, "from charge +2 to +1": {"r²SCAN": -0.27, "HSE06": -0.39, "DD-PBE0": -0.68, "HISS": -0.87, "HSE06, relaxed": -0.42}}, "notes": ["At charge −1, in r²SCAN, the highest filled level lies over the conduction edge or within 0.3 eV of it, so in a larger cell the band may take its electrons."], "note_on_the_runs": "A run of rough relaxations has up to four, with the time of all and the steps of the longest.", "run_times": ["rough r²SCAN relaxations of a search, in our DFT code, 12 runs (174 atoms): 41 to 325 s each on 8 vCPUs (AMD EPYC, Intel Xeon).", "relaxations with a learned potential, and not DFT (174 atoms): 5 s on one shared H100.", "rough r²SCAN relaxations of a search, in our DFT code, 24 runs (174 atoms): 80 to 1,781 s each on 4 vCPUs (AMD EPYC, Intel Xeon).", "r²SCAN relaxation and single point, in our DFT code, 4 runs (174 atoms): 184 to 362 s each on 8 vCPUs (AMD EPYC, Intel Xeon).", "single points in HSE06, DD-PBE0, HISS, with the search for lower states, in our DFT code, 3 runs (174 atoms): 43 to 69 s each on one H100.", "HSE06 relaxation and single point, in our DFT code, 3 runs (174 atoms): 23 to 34 s each on one H100.", "r²SCAN force constants by finite differences, in our DFT code, 3 runs (174 atoms): 295 to 438 s each on 8 vCPUs (Intel Xeon).", "the molecule O₂ in each method, in our DFT code (2 atoms): 76 s on one H200.", "the molecule H₂ in each method, in our DFT code (2 atoms): 63 s on one H200.", "single points in r²SCAN, HSE06, DD-PBE0, HISS, with the search for lower states, in our DFT code (174 atoms): 137 s on one H100.", "single points in HSE06, with the search for lower states, in our DFT code (174 atoms): 40 s on one H100."]}